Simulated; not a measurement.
{"formula": "HfZn2Ga5", "space_group": "C2/m", "property": "electric field gradients and quadrupole couplings", "method": {"name": "r²SCAN", "program": "dft", "known_error": "In our tests on 74 crystals, 83 quadrupole couplings of various elements lay typically 10% from the measured ones, and within 25% four times in five, though small ones can be far off."}, "notes": ["The gradients are for atoms at rest. Vzz is the tensor's principal value of largest size. A coupling is the size of eQVzz/h, for the isotope's tabulated quadrupole moment Q (Stone, IAEA, INDC(NDS)-0833, 2021). A site's number counts its element's sites in the structure's order.", "Spin–orbit coupling is left out, which can move the gradients at and beside Hf. In our tests it moved some heavy elements' by next to nothing, and Bi's in Bi₂Se₃ by over half."], "caution": "Some of these results are doubtful; see the notes after them.", "values": {"sites": {"Hf": {"Vzz_1e21_V_per_m2": -5.57, "asymmetry": 0.69, "isotope": "177Hf", "quadrupole_coupling_size_MHz": 454, "highest_NQR_line_MHz": 92.3}, "Zn": {"Vzz_1e21_V_per_m2": -6.07, "asymmetry": 0.46, "isotope": "67Zn", "quadrupole_coupling_size_MHz": 17.9, "highest_NQR_line_MHz": 5.18}, "Ga1": {"Vzz_1e21_V_per_m2": 11.7, "asymmetry": 0.07, "Vzz_axis": "along a", "isotope": "69Ga", "quadrupole_coupling_size_MHz": 48.4, "highest_NQR_line_MHz": 24.2}, "Ga2": {"Vzz_1e21_V_per_m2": -5.16, "asymmetry": 0.74, "Vzz_axis": "towards a neighbouring Zn", "isotope": "69Ga", "quadrupole_coupling_size_MHz": 21.3, "highest_NQR_line_MHz": 11.6}, "Ga3": {"Vzz_1e21_V_per_m2": 5.95, "asymmetry": 0.52, "Vzz_axis": "at 81° to its shortest bond (to Zn)", "isotope": "69Ga", "quadrupole_coupling_size_MHz": 24.6, "highest_NQR_line_MHz": 12.8}}}, "structure": {"cell": {"a": 17.433, "b": 3.879, "c": 3.961, "beta": 93.05}, "sites": [["Hf", "2a", 0, 0, 0], ["Zn", "4i", 0.258, 0, 0.28], ["Ga", "2d", 0, 0.5, 0.5], ["Ga", "4i", 0.1267, 0, 0.5396], ["Ga", "4i", 0.3763, 0, 0.9588]], "relaxed_in": "r²SCAN", "starting_structure": "a calculated one from the Alexandria database"}, "ground_state": {"method": "r²SCAN", "program": "dft", "energy_above_hull_meV_per_atom": 72, "magnetic_order": "none"}, "notes_on_the_results": {"notes": ["By Löwdin's projections, Ga1's p orbital along the axis of Vzz holds 0.51 electrons, and the two across it 0.75 each on average; Ga2's p orbital along the axis of Vzz holds 0.95 electrons, and the two across it 0.73 each on average; Ga3's p orbital along the axis of Vzz holds 0.69 electrons, and the two across it 0.83 each on average. These counts move charge from anions to cations, so they compare only between sites with like neighbours, and to about 0.03 electron. In our tests such counts followed large changes of a gradient, but not always those of about 10%.", "At Hf and Zn, a coarser mesh of k-points may change the gradient by up to a quarter, or by 0.04 × 10²¹ V/m² where it is small.", "The remaining notes are on the crystal's structure and ground state.", "The crystal's relaxation began in space group P-1 with 8 atoms in the primitive cell, and ended within 0.03 Å of the higher symmetry of space group C2/m."]}, "run_times": {"this_property": ["r²SCAN single point with electric field gradients, 2 runs (8 atoms): 40 s (1,344 k-points) and 73 s (3,234 k-points) on 16 vCPUs (AMD EPYC).", "r²SCAN single point (8 atoms, 700 k-points): 27 s on 16 vCPUs (AMD EPYC).", "Together these used 37 vCPU-minutes."]}}